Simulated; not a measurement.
{"formula": "CaCO3", "space_group": "Pnma", "property": "point defect", "of": {"defect": "O vacancy", "site": ["O", "8d", 0.0884, 0.0258, 0.8195]}, "method": {"name": "HSE06 supercell at one k-point, with the atoms held where r²SCAN left them after a search in PBEsol, and corrected for its size", "program": "VASP 6.6.1, with our DFT code for the band gap and the permittivities, and pydefect 0.10.1 for the correction", "known_error": "Seven anion vacancies' levels were 0.5 eV from measured ones on average."}, "notes": ["The remaining notes are on the crystal's structure and ground state.", "The gap in r²SCAN is typically 20 to 30% too narrow, by our tests."], "caution": "Some of these results are doubtful; see the notes after them.", "structure": {"cell": {"a": 5.694, "b": 4.956, "c": 7.945}, "sites": [["Ca", "4c", 0.2404, 0.25, 0.0848], ["C", "4c", 0.0866, 0.25, 0.7377], ["O", "4c", 0.0972, 0.25, 0.5769], ["O", "8d", 0.0884, 0.0258, 0.8195]], "relaxed_in": "r²SCAN", "starting_structure": "a measured one from the Crystallography Open Database"}, "values": {"host_band_gap_eV": 6.22, "stable_charges": [2, 1, 0, -1, -2], "transition_levels": [{"charges": "+2/+1", "above_valence_band_eV": 1.95, "below_conduction_band_eV": 4.26}, {"charges": "+1/0", "above_valence_band_eV": 2.52, "below_conduction_band_eV": 3.69}, {"charges": "0/-1", "above_valence_band_eV": 4.94, "below_conduction_band_eV": 1.28}, {"charges": "-1/-2", "above_valence_band_eV": 5.49, "below_conduction_band_eV": 0.72}]}, "ground_state": {"method": "r²SCAN", "program": "our DFT code", "energy_above_hull_meV_per_atom": 0, "magnetic_order": "none"}, "notes_on_the_results": {"notes": ["Charges from +2 to −2 were calculated, in a supercell of 80 atoms whose images lie 9.9 Å apart. There, at one mean-value k-point, away from Γ, VASP relaxed ten defect structures with PBEsol, and then, with r²SCAN, the best at each charge that the defect held. A relaxation stops, often at its first step in the second functional, once it is predicted to gain under 4 meV more in the first or 8 meV in the second, and that gain is counted. One that runs out of steps may have up to 50 meV left. The size correction (after Kumagai and Oba) uses a static permittivity of 6.9 to 12.1 by axis. Of two sites it is on the one that is lowest at a charge of +2, by 0.02 eV in PBEsol. Its other charges were started only there, and on another site its levels may differ.", "VASP then ran HSE06 on five of the defect's structures and on the perfect cell, with the atoms held. Those are the states that were stable in r²SCAN or might become so, and the hybrid hasn't tested any other charge. The valence-band top is the perfect cell's highest level, moved by r²SCAN's step from its k-point to the true top, and the gap of 6.2 eV is HSE06's by our DFT code.", "As the Fermi level rises through the gap, the defect's charge goes from +2 to +1, then 0, then −1, then −2. (+2/+1) lies 1.95 eV above the valence-band top and 4.26 eV below the conduction-band bottom. (+1/0) lies 2.52 eV above the valence-band top and 3.69 eV below the conduction-band bottom. (0/−1) lies 4.94 eV above the valence-band top and 1.28 eV below the conduction-band bottom. (−1/−2) lies 5.49 eV above the valence-band top and 0.72 eV below the conduction-band bottom.", "Counting from the valence-band top, the study from r²SCAN's energies, in the same gap, has (+2/+1) at 1.78 eV; (+1/0) at 2.47 eV; (0/−1) at 4.94 eV; (−1/−2) at 5.38 eV.", "At a charge of +2, its nearest C (at first 1.29 Å away) moves about 0.35 Å outwards. At a charge of +1, with one unpaired electron and 96% of the atoms' spin on one C and two O, its nearest C (at first 1.29 Å away) moves about 0.1 Å inwards. At a charge of 0, its nearest C (at first 1.29 Å away) moves about 0.25 Å inwards. At a charge of −1, with one unpaired electron and 69% of the atoms' spin on one C and one O, its nearest C (at first 1.29 Å away) moves about 0.15 Å outwards. At a charge of −2, its nearest C (at first 1.29 Å away) moves by under 0.05 Å on average.", "In the study in r²SCAN, the last electron at a charge of −1 and −2 is bound hardly more deeply, if at all, than one that traps itself in the perfect crystal, which gains 1.18 eV with its self-interaction avoided. So it may belong or pass to the host, and those charges may not be stable. HSE06 often makes so wide a gap too narrow, by a few tenths of an eV or, in the widest, by over 2 eV, so levels may lie further from one edge or both than is given, and one just inside the true gap may be missed."]}, "run_times": {"this_property": ["Our DFT code, r²SCAN single point (20 atoms, 54 k-points): 15 s on 4 vCPUs (Intel Xeon).", "Our DFT code, HSE06 single point with band energies (20 atoms, 24 k-points, bands at 1 k-point): 47 s on 16 vCPUs (Intel Xeon).", "Our DFT code, r²SCAN single point with band energies (20 atoms, 90 k-points, bands at 4 k-points): 27 s on 4 vCPUs (Intel Xeon).", "Our DFT code, r²SCAN DFPT Γ-point phonons, permittivity and Born charges with their ground state (20 atoms, 54 k-points, further k-points of its own for the field's response): 48 s on 16 vCPUs (Intel Xeon).", "pydefect, finite-size charge corrections, 17 runs: 2 s each on 4 vCPUs, summing to 34 s.", "Its runs, timed or not, include those on the perfect crystal, and the semilocal search for the defect's structures."]}}